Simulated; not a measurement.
{"material": "TaRu on Ga₂AsP(001)", "family": "metallic compounds on III–V and II–VI semiconductors", "design": {"semiconductor": "Ga2AsP", "face": "(001)", "contact": "TaRu"}, "name": "TaRu on Ga₂AsP(001)", "semiconductor": "Ga2AsP", "semiconductor_face": "(001)", "contact": "TaRu", "contact_structure": "relaxed from COD 1523017", "contact_space_group": "P4/mmm", "spin": "none, so any magnetic order is left out", "terminating_element": null, "segregated_element": null, "method": "Periodic cells of alternating semiconductor and contact, each with two interfaces and its own orientation of the contact, which takes the strain. The learned potential PET-MAD chose each cell's endings and arrangement. Our DFT code then relaxed all but the semiconductor's middle in r²SCAN (PAW, 480 eV). A barrier joins r²SCAN's Fermi level to the bulk's HSE06 band edges through the electrostatic potential in that middle, with spin–orbit coupling in the valence edge. It and the interface energy are means of the cell's two interfaces. The interface energy is against the bulk semiconductor and the strained contact, whose strain energy is the learned potential's, at the chemical potentials given, which are in the middle of any range that is left free, and against the pure element for any added atoms. That with no reservoir has each cell at the potentials that favour it least, of those that the two crystals allow with the difference between the two mixed elements held as given. A relaxation has settled once its forces are under 0.12 eV/Å and the next step promises under 0.03 eV, or once they are under 0.35 eV/Å and two steps have gained under 0.03 eV.", "check_against_measurements": {"summary": "This method failed its comparison with measurements on such contacts. Against 47 published barriers of cleanly laid contacts on III–V crystals, nearly all pure metals and two on an antimony-covered face, it was 0.30 eV off (root mean square), and 0.19 eV too low on average. The difference between two contacts on one crystal was 0.22 eV off, which is worse than the 0.17 eV of predicting none, though the difference between two semiconductors under one metal did beat that. These compounds, the ordered alloys and interface energies are unchecked. So these values are this method's, and aren't known to be a real contact's.", "properties": {}}, "notes": ["arsenic's chemical potential is against its layers as r²SCAN relaxed them, which lie much further apart than in grey arsenic", "every interface is clean and at 0 K; the search lets the outer 3 to 4 Å of each crystal mix, which for a reactive metal can take up most or all of the contact, as that may be only 11 Å thick", "the search is short and can miss the lowest arrangement, and the barriers have no image lowering or band bending", "the k-mesh is shifted to leave out the zone's centre, so states at a band's very edge aren't sampled; a negative barrier means that the Fermi level lies in the band, and its size is rough", "VASP supplied the band edges' small steps from the k-mesh to the true extrema, and the spin–orbit shift", "the two mixed elements' chemical potentials differ as the energies of formation of GaAs and GaP do, or as nearly as the contact allows", "Ga₂AsP is an ordered crystal, which stands for the alloy with equal parts"], "caution": "Some of these results are doubtful; see the notes after them.", "electron_barrier_eV": 1.16, "hole_barrier_eV": 0.65, "hse06_band_gap_eV": 1.81, "interface_energy_J_per_m2": 0.86, "interface_energy_with_no_reservoir_J_per_m2": 1.3, "values_are": "means over the cells", "cells_without_a_result": 0, "barrier_standard_error_eV": 0.07, "barrier_standard_error_is": "from the 0.14 eV by which such a contact's cells usually scatter", "chemical_potentials_against_the_elements_eV": {"Ga": -0.44, "As": -0.44, "P": -0.59, "Ta": -0.35, "Ru": -0.35}, "cells": [{"contact_face": "(001)", "contact_strains_percent": [-3.8, -3.9], "area_angstrom2": 77.2, "formula": "As21Ga42P23Ru45Ta37", "electron_barrier_eV": 1.18, "hole_barrier_eV": 0.63, "interface_energy_J_per_m2": 0.82, "rough_electron_barriers_at_the_semiconductors_upper_and_lower_faces_from_the_field_in_its_middle_eV": [1.07, 1.29], "depth_of_the_deepest_atom_whose_bonding_differs_from_the_bulks_angstrom": 4.5, "k_mesh": [4, 4, 1], "largest_force_eV_per_angstrom": 0.097, "relaxation_settled": true, "thickest_mixed_layer_angstrom": 0.8, "contact_atoms": 82, "contact_atoms_over_3.6_angstrom_from_the_semiconductors": 48, "structure_from_the_learned_potential": {"lattice_angstrom": [[-7.861, 3.931, 0.0], [-3.93, -7.861, 0.0], [0.205, -0.393, 39.139]], "species": ["Ta", "Ta", "Ta", "Ta", "Ta", "Ta", "Ta", "Ta", "Ta", "Ru", "Ru", "Ru", "Ru", "Ru", "Ru", "Ru", "Ru", "Ru", "P", "P", "P", "P", "Ga", "As", "Ga", "Ta", "Ga", "Ga", "Ga", "As", "As", "As", "As", "As", "Ga", "Ga", "Ga", "Ga", "Ga", "P", "P", "P", "P", "P", "Ga", "Ga", "Ga", "Ga", "Ga", "As", "As", "As", "As", "As", "Ga", "Ga", "Ga", "Ga", "Ga", "P", "P", "P", "P", "P", "Ga", "Ga", "Ga", "Ga", "Ga", "As", "As", "As", "As", "As", "Ga", "Ga", "Ga", "Ga", "Ga", "P", "P", "P", "P", "P", "Ga", "Ga", "Ga", "Ga", "Ga", "As", "As", "As", "As", "As", "Ga", "Ga", "Ga", "Ga", "Ga", "Ga", "Ga", "P", "P", "P", "P", "Ru", "Ru", "Ru", "Ru", "Ru", "Ru", "Ru", "Ru", "Ru", "Ta", "Ta", "Ta", "Ta", "Ta", "Ta", "Ta", "Ta", "Ta", "Ru", "Ru", "Ru", "Ru", "Ru", "Ru", "Ru", "Ru", "Ru", "Ta", "Ta", "Ta", "Ta", "Ta", "Ta", "Ta", "Ta", "Ta", "Ru", "Ru", "Ru", "Ru", "Ru", "Ru", "Ru", "Ru", "Ru", "Ta", "Ta", "Ta", "Ta", "Ta", "Ta", "Ta", "Ta", "Ta", "Ru", "Ru", "Ru", "Ru", "Ru", "Ru", "Ru", "Ru", "Ru"], "cartesian_positions_angstrom": [[-7.439, 0.07, -15.76], [-2.547, -2.38, -15.746], [-8.764, -2.567, -15.792], [-1.233, 0.21, -15.771], [-6.327, -3.787, -15.718], [-3.866, -5.003, -15.686], [-4.993, -1.184, -15.67], [-6.159, 2.707, -15.67], [-3.699, 1.444, -15.617], [-9.524, -0.486, -14.281], [-8.319, 2.113, -14.143], [-5.733, 0.751, -13.749], [-6.944, -1.881, -13.762], [-5.726, -5.786, -13.764], [-10.892, -3.093, -14.18], [-4.309, -3.175, -13.605], [-3.016, -0.632, -13.567], [-8.299, -4.351, -13.609], [-0.954, 0.162, -12.843], [-9.088, -2.229, -12.83], [-2.18, -2.728, -12.706], [-6.242, -3.876, -12.612], [-6.419, 2.706, -12.41], [-5.127, -1.061, -12.239], [-3.738, 1.396, -12.229], [-7.909, 0.018, -12.077], [-3.965, -3.763, -11.11], [0.007, -0.04, -10.728], [-7.788, -3.822, -10.803], [-7.928, 1.664, -9.815], [-7.855, -1.64, -9.819], [-3.914, 1.85, -9.776], [-3.959, -1.766, -9.732], [-3.882, -5.776, -9.7], [-5.954, 1.887, -8.364], [-2.019, -2.026, -8.299], [-5.896, -1.928, -8.314], [-5.893, -5.89, -8.291], [-9.757, -1.915, -8.29], [-9.82, -3.953, -7.025], [-1.965, -3.939, -6.906], [-5.921, -3.912, -6.968], [-5.896, -0.001, -6.928], [-1.945, -0.02, -6.972], [-7.861, -3.931, -5.61], [-7.861, 0.0, -5.61], [-3.93, -3.931, -5.61], [-3.93, 0.0, -5.61], [0.0, 0.0, -5.61], [-7.861, -1.965, -4.171], [-7.861, 1.965, -4.171], [-3.93, -1.965, -4.171], [-3.93, 1.965, -4.171], [-3.93, -5.896, -4.171], [-9.826, -1.965, -2.731], [-1.965, -1.965, -2.731], [-5.896, -1.965, -2.731], [-5.896, 1.965, -2.731], [-5.896, -5.896, -2.731], [-9.826, -3.931, -1.39], [-1.965, -3.931, -1.39], [-5.896, -3.931, -1.39], [-5.896, 0.0, -1.39], [-1.965, 0.0, -1.39], [-7.861, -3.931, -0.048], [-7.861, 0.0, -0.048], [-3.93, -3.931, -0.048], [-3.93, 0.0, -0.048], [0.0, 0.0, -0.048], [-7.861, -1.965, 1.39], [-7.861, 1.965, 1.39], [-3.93, -1.965, 1.39], [-3.93, 1.965, 1.39], [-3.93, -5.896, 1.39], [-9.826, -1.965, 2.83], [-1.965, -1.965, 2.83], [-5.896, -1.965, 2.83], [-5.896, 1.965, 2.83], [-5.896, -5.896, 2.83], [-9.826, -3.931, 4.172], [-1.965, -3.931, 4.172], [-5.896, -3.931, 4.172], [-5.896, 0.0, 4.172], [-1.965, 0.0, 4.172], [-7.861, -3.931, 5.513], [-7.861, 0.0, 5.513], [-3.93, -3.931, 5.513], [-3.93, 0.0, 5.513], [0.0, 0.0, 5.513], [-7.997, -2.071, 7.008], [-7.554, 1.961, 6.939], [-3.998, -1.915, 6.952], [-4.194, 1.892, 7.044], [-3.781, -5.834, 6.946], [-5.935, -5.622, 7.969], [-1.815, -1.719, 7.958], [-6.016, -1.893, 8.409], [-6.092, 2.29, 9.322], [-8.77, -2.884, 9.319], [-3.358, -5.513, 9.368], [-3.72, 0.903, 9.587], [-0.951, -0.3, 9.755], [-7.238, -0.225, 9.82], [-2.288, -2.888, 9.907], [-6.107, -4.093, 9.796], [-5.494, -6.166, 10.705], [-10.734, -3.595, 10.788], [-9.298, -0.89, 10.825], [-8.118, 1.683, 10.959], [-2.79, -0.937, 11.177], [-6.71, -2.188, 10.982], [-8.041, -4.766, 11.046], [-4.137, -3.606, 11.006], [-5.514, 0.474, 11.232], [-3.469, -5.575, 12.717], [-8.812, -2.806, 12.751], [-0.804, -0.218, 12.834], [-3.426, 1.111, 12.735], [-4.814, -1.6, 12.728], [-6.202, 2.477, 12.804], [-2.116, -2.958, 12.877], [-7.512, -0.224, 12.884], [-6.09, -4.236, 12.79], [-6.762, -2.226, 14.404], [-5.441, 0.415, 14.349], [-8.087, -4.817, 14.401], [-4.157, -3.541, 14.457], [-2.851, -0.907, 14.392], [-5.478, -6.131, 14.546], [-9.389, -0.913, 14.781], [-8.078, 1.716, 14.763], [-10.711, -3.509, 14.786], [-4.797, -1.547, 16.34], [-3.524, 1.04, 16.35], [-6.118, -4.156, 16.365], [-2.331, -2.794, 16.335], [-1.021, -0.199, 16.347], [-3.612, -5.42, 16.369], [-7.258, -0.323, 16.33], [-5.97, 2.3, 16.315], [-8.597, -2.935, 16.334], [-6.768, -2.214, 18.279], [-5.458, 0.41, 18.279], [-8.082, -4.833, 18.262], [-4.132, -3.533, 18.28], [-2.824, -0.914, 18.289], [-5.451, -6.154, 18.254], [-9.377, -0.904, 17.892], [-8.071, 1.71, 17.88], [-10.696, -3.532, 17.89], [-4.794, -1.564, 19.889], [-3.49, 1.06, 19.886], [-6.112, -4.192, 19.883], [-2.064, -2.928, 19.89], [-0.758, -0.303, 19.892], [-3.385, -5.551, 19.893], [-7.524, -0.189, 19.879], [-6.221, 2.43, 19.883], [-8.846, -2.818, 19.877], [-6.77, -2.217, 21.486], [-5.449, 0.407, 21.504], [-8.088, -4.846, 21.517], [-4.151, -3.529, 21.507], [-2.84, -0.904, 21.525], [-5.471, -6.147, 21.527], [-9.393, -0.901, 21.847], [-8.064, 1.718, 21.881], [-10.707, -3.517, 21.878]]}, "structure_relaxed_in_r2scan": {"lattice_angstrom": [[-7.861, 3.931, 0.0], [-3.93, -7.861, 0.0], [0.136, -0.386, 39.026]], "species": ["Ta", "Ta", "Ta", "Ta", "Ta", "Ta", "Ta", "Ta", "Ta", "Ru", "Ru", "Ru", "Ru", "Ru", "Ru", "Ru", "Ru", "Ru", "P", "P", "P", "P", "Ga", "As", "Ga", "Ta", "Ga", "Ga", "Ga", "As", "As", "As", "As", "As", "Ga", "Ga", "Ga", "Ga", "Ga", "P", "P", "P", "P", "P", "Ga", "Ga", "Ga", "Ga", "Ga", "As", "As", "As", "As", "As", "Ga", "Ga", "Ga", "Ga", "Ga", "P", "P", "P", "P", "P", "Ga", "Ga", "Ga", "Ga", "Ga", "As", "As", "As", "As", "As", "Ga", "Ga", "Ga", "Ga", "Ga", "P", "P", "P", "P", "P", "Ga", "Ga", "Ga", "Ga", "Ga", "As", "As", "As", "As", "As", "Ga", "Ga", "Ga", "Ga", "Ga", "Ga", "Ga", "P", "P", "P", "P", "Ru", "Ru", "Ru", "Ru", "Ru", "Ru", "Ru", "Ru", "Ru", "Ta", "Ta", "Ta", "Ta", "Ta", "Ta", "Ta", "Ta", "Ta", "Ru", "Ru", "Ru", "Ru", "Ru", "Ru", "Ru", "Ru", "Ru", "Ta", "Ta", "Ta", "Ta", "Ta", "Ta", "Ta", "Ta", "Ta", "Ru", "Ru", "Ru", "Ru", "Ru", "Ru", "Ru", "Ru", "Ru", "Ta", "Ta", "Ta", "Ta", "Ta", "Ta", "Ta", "Ta", "Ta", "Ru", "Ru", "Ru", "Ru", "Ru", "Ru", "Ru", "Ru", "Ru"], "cartesian_positions_angstrom": [[-7.422, 0.067, -15.734], [-2.544, -2.381, -15.729], [-8.718, -2.576, -15.785], [-1.21, 0.205, -15.768], [-6.304, -3.802, -15.688], [-3.838, -5.007, -15.699], [-4.993, -1.187, -15.692], [-6.135, 2.701, -15.668], [-3.688, 1.442, -15.613], [-9.512, -0.48, -14.239], [-8.301, 2.106, -14.107], [-5.721, 0.748, -13.731], [-6.933, -1.869, -13.728], [-5.704, -5.788, -13.734], [-10.87, -3.084, -14.15], [-4.311, -3.168, -13.589], [-2.997, -0.628, -13.567], [-8.284, -4.363, -13.582], [-0.922, 0.148, -12.849], [-9.101, -2.245, -12.848], [-2.175, -2.712, -12.712], [-6.238, -3.889, -12.571], [-6.428, 2.696, -12.411], [-5.124, -1.053, -12.258], [-3.735, 1.382, -12.229], [-7.944, -0.02, -12.042], [-3.997, -3.759, -11.097], [0.038, -0.014, -10.715], [-7.923, -3.856, -10.825], [-7.941, 1.694, -9.805], [-7.867, -1.686, -9.804], [-3.905, 1.82, -9.778], [-3.952, -1.762, -9.719], [-3.885, -5.752, -9.677], [-5.949, 1.89, -8.361], [-2.011, -2.003, -8.269], [-5.899, -1.939, -8.308], [-5.9, -5.887, -8.285], [-9.755, -1.92, -8.269], [-9.82, -3.956, -7.006], [-1.969, -3.935, -6.901], [-5.916, -3.916, -6.959], [-5.897, -0.003, -6.928], [-1.947, -0.002, -6.957], [-7.861, -3.931, -5.61], [-7.861, 0.0, -5.61], [-3.93, -3.931, -5.61], [-3.93, 0.0, -5.61], [0.0, 0.0, -5.61], [-7.861, -1.965, -4.171], [-7.861, 1.965, -4.171], [-3.93, -1.965, -4.171], [-3.93, 1.965, -4.171], [-3.93, -5.896, -4.171], [-9.826, -1.965, -2.731], [-1.965, -1.965, -2.731], [-5.896, -1.965, -2.731], [-5.896, 1.965, -2.731], [-5.896, -5.896, -2.731], [-9.826, -3.931, -1.39], [-1.965, -3.931, -1.39], [-5.896, -3.931, -1.39], [-5.896, 0.0, -1.39], [-1.965, 0.0, -1.39], [-7.861, -3.931, -0.048], [-7.861, 0.0, -0.048], [-3.93, -3.931, -0.048], [-3.93, 0.0, -0.048], [0.0, 0.0, -0.048], [-7.861, -1.965, 1.39], [-7.861, 1.965, 1.39], [-3.93, -1.965, 1.39], [-3.93, 1.965, 1.39], [-3.93, -5.896, 1.39], [-9.826, -1.965, 2.83], [-1.965, -1.965, 2.83], [-5.896, -1.965, 2.83], [-5.896, 1.965, 2.83], [-5.896, -5.896, 2.83], [-9.826, -3.931, 4.172], [-1.965, -3.931, 4.172], [-5.896, -3.931, 4.172], [-5.896, 0.0, 4.172], [-1.965, 0.0, 4.172], [-7.861, -3.931, 5.513], [-7.861, 0.0, 5.513], [-3.93, -3.931, 5.513], [-3.93, 0.0, 5.513], [0.0, 0.0, 5.513], [-8.009, -2.064, 7.026], [-7.535, 1.959, 6.966], [-3.997, -1.919, 6.947], [-4.192, 1.911, 6.994], [-3.802, -5.835, 6.961], [-5.961, -5.627, 7.975], [-1.809, -1.725, 7.971], [-5.999, -1.98, 8.396], [-6.093, 2.337, 9.305], [-8.828, -2.889, 9.347], [-3.413, -5.504, 9.384], [-3.775, 0.875, 9.57], [-0.972, -0.268, 9.742], [-7.34, -0.211, 9.819], [-2.358, -2.883, 9.91], [-6.172, -4.107, 9.788], [-5.55, -6.157, 10.71], [-10.775, -3.583, 10.803], [-9.363, -0.872, 10.84], [-8.165, 1.717, 10.918], [-2.865, -0.927, 11.133], [-6.763, -2.184, 10.926], [-8.083, -4.786, 11.063], [-4.208, -3.589, 10.999], [-5.565, 0.459, 11.2], [-3.491, -5.558, 12.716], [-8.841, -2.824, 12.771], [-0.871, -0.212, 12.825], [-3.511, 1.093, 12.745], [-4.876, -1.607, 12.728], [-6.246, 2.462, 12.83], [-2.195, -2.936, 12.886], [-7.56, -0.225, 12.88], [-6.126, -4.241, 12.823], [-6.807, -2.24, 14.399], [-5.486, 0.403, 14.365], [-8.113, -4.84, 14.434], [-4.22, -3.543, 14.513], [-2.915, -0.9, 14.413], [-5.531, -6.151, 14.519], [-9.441, -0.916, 14.671], [-8.13, 1.718, 14.669], [-10.75, -3.523, 14.692], [-4.874, -1.524, 16.3], [-3.594, 1.026, 16.33], [-6.198, -4.164, 16.354], [-2.336, -2.806, 16.293], [-1.031, -0.223, 16.295], [-3.61, -5.462, 16.297], [-7.346, -0.304, 16.288], [-6.058, 2.309, 16.293], [-8.682, -2.913, 16.291], [-6.822, -2.216, 18.215], [-5.511, 0.406, 18.222], [-8.131, -4.839, 18.201], [-4.198, -3.53, 18.143], [-2.882, -0.908, 18.198], [-5.509, -6.152, 18.139], [-9.437, -0.896, 17.842], [-8.128, 1.714, 17.846], [-10.749, -3.531, 17.858], [-4.842, -1.571, 19.813], [-3.535, 1.052, 19.816], [-6.149, -4.197, 19.806], [-2.123, -2.928, 19.831], [-0.806, -0.304, 19.827], [-3.425, -5.542, 19.824], [-7.588, -0.196, 19.832], [-6.278, 2.426, 19.855], [-8.9, -2.824, 19.833], [-6.812, -2.226, 21.399], [-5.49, 0.401, 21.421], [-8.115, -4.858, 21.441], [-4.21, -3.523, 21.438], [-2.889, -0.906, 21.455], [-5.508, -6.154, 21.439], [-9.446, -0.903, 21.758], [-8.12, 1.715, 21.774], [-10.744, -3.526, 21.778]]}}, {"contact_face": "(001)", "contact_strains_percent": [2.0, 2.0], "area_angstrom2": 77.2, "formula": "As20Ga44P22Ru40Ta32", "electron_barrier_eV": 1.05, "hole_barrier_eV": 0.76, "interface_energy_J_per_m2": 0.87, "rough_electron_barriers_at_the_semiconductors_upper_and_lower_faces_from_the_field_in_its_middle_eV": [0.89, 1.21], "depth_of_the_deepest_atom_whose_bonding_differs_from_the_bulks_angstrom": 4.2, "k_mesh": [4, 4, 1], "largest_force_eV_per_angstrom": 0.112, "relaxation_settled": true, "thickest_mixed_layer_angstrom": 0.0, "contact_atoms": 72, "contact_atoms_over_3.6_angstrom_from_the_semiconductors": 44, "structure_from_the_learned_potential": {"lattice_angstrom": [[-7.861, 3.931, 0.0], [-3.93, -7.861, 0.0], [1.588, -1.116, 38.066]], "species": ["Ru", "Ru", "Ru", "Ru", "Ru", "Ru", "Ru", "Ru", "Ta", "Ta", "Ta", "Ta", "Ta", "Ta", "Ta", "Ta", "Ru", "Ru", "Ru", "Ru", "Ru", "Ru", "Ru", "Ru", "P", "P", "P", "P", "Ga", "Ga", "Ga", "Ga", "Ga", "Ga", "As", "As", "As", "As", "As", "Ga", "Ga", "Ga", "Ga", "Ga", "P", "P", "P", "P", "P", "Ga", "Ga", "Ga", "Ga", "Ga", "As", "As", "As", "As", "As", "Ga", "Ga", "Ga", "Ga", "Ga", "P", "P", "P", "P", "P", "Ga", "Ga", "Ga", "Ga", "Ga", "As", "As", "As", "As", "As", "Ga", "Ga", "Ga", "Ga", "Ga", "P", "P", "P", "P", "P", "Ga", "Ga", "Ga", "Ga", "Ga", "As", "As", "As", "As", "As", "Ga", "Ga", "Ga", "Ga", "Ga", "P", "Ga", "Ga", "Ga", "P", "P", "Ru", "Ru", "Ru", "Ru", "Ru", "Ru", "Ru", "Ru", "Ta", "Ta", "Ta", "Ta", "Ta", "Ta", "Ta", "Ta", "Ru", "Ru", "Ru", "Ru", "Ru", "Ru", "Ru", "Ru", "Ta", "Ta", "Ta", "Ta", "Ta", "Ta", "Ta", "Ta", "Ru", "Ru", "Ru", "Ru", "Ru", "Ru", "Ru", "Ru", "Ta", "Ta", "Ta", "Ta", "Ta", "Ta", "Ta", "Ta"], "cartesian_positions_angstrom": [[-4.061, -6.093, -16.817], [-7.081, 2.514, -16.795], [-3.207, 0.695, -16.775], [-5.091, -3.241, -16.914], [-8.066, -4.253, -16.919], [-9.004, -1.265, -16.898], [-2.188, -2.347, -16.736], [-6.121, -0.32, -16.903], [-1.154, -0.26, -15.407], [-10.036, -3.315, -15.357], [-6.054, -5.198, -15.315], [-4.162, -1.267, -15.28], [-5.154, 1.639, -15.197], [-7.05, -2.304, -15.21], [-3.066, -4.247, -15.079], [-8.106, 0.623, -15.087], [-2.229, -1.955, -13.767], [-4.216, -6.292, -13.75], [-9.064, -1.667, -13.766], [-7.061, 2.752, -13.721], [-3.077, 0.776, -13.693], [-5.035, -3.28, -13.734], [-6.127, -0.306, -13.715], [-8.042, -4.338, -13.688], [-1.299, -0.274, -12.546], [-6.05, -5.084, -12.497], [-9.739, 0.12, -12.453], [-9.862, -3.406, -12.406], [-4.24, -1.249, -12.203], [-5.052, 1.426, -12.142], [-7.546, -0.066, -11.492], [-3.933, -3.957, -11.245], [-7.777, -3.969, -11.029], [-11.598, -3.967, -10.782], [-3.948, -1.926, -9.825], [-7.772, -1.89, -9.803], [-4.077, 1.822, -9.785], [-7.768, 1.771, -9.71], [-3.937, -5.82, -9.645], [-1.956, -1.971, -8.387], [-5.868, -1.957, -8.321], [-5.965, -5.929, -8.326], [-9.764, -1.925, -8.306], [-5.891, 1.958, -8.212], [-9.818, -3.902, -6.95], [-1.96, -3.901, -6.966], [-5.915, -3.94, -6.981], [-5.885, -0.026, -6.921], [-1.975, -0.027, -6.983], [-7.861, -3.931, -5.61], [-7.861, 0.0, -5.61], [-3.93, -3.931, -5.61], [-3.93, 0.0, -5.61], [0.0, 0.0, -5.61], [-7.861, -1.965, -4.171], [-7.861, 1.965, -4.171], [-3.93, -1.965, -4.171], [-3.93, 1.965, -4.171], [-3.93, -5.896, -4.171], [-9.826, -1.965, -2.731], [-1.965, -1.965, -2.731], [-5.896, -1.965, -2.731], [-5.896, 1.965, -2.731], [-5.896, -5.896, -2.731], [-9.826, -3.931, -1.39], [-1.965, -3.931, -1.39], [-5.896, -3.931, -1.39], [-5.896, 0.0, -1.39], [-1.965, 0.0, -1.39], [-7.861, -3.931, -0.048], [-7.861, 0.0, -0.048], [-3.93, -3.931, -0.048], [-3.93, 0.0, -0.048], [0.0, 0.0, -0.048], [-7.861, -1.965, 1.39], [-7.861, 1.965, 1.39], [-3.93, -1.965, 1.39], [-3.93, 1.965, 1.39], [-3.93, -5.896, 1.39], [-9.826, -1.965, 2.83], [-1.965, -1.965, 2.83], [-5.896, -1.965, 2.83], [-5.896, 1.965, 2.83], [-5.896, -5.896, 2.83], [-9.826, -3.931, 4.172], [-1.965, -3.931, 4.172], [-5.896, -3.931, 4.172], [-5.896, 0.0, 4.172], [-1.965, 0.0, 4.172], [-7.861, -3.931, 5.513], [-7.861, 0.0, 5.513], [-3.93, -3.931, 5.513], [-3.93, 0.0, 5.513], [0.0, 0.0, 5.513], [-7.988, -2.01, 6.929], [-7.898, 1.986, 7.049], [-3.881, -1.915, 6.931], [-3.79, 1.975, 6.939], [-3.926, -5.928, 7.053], [-5.943, -1.975, 8.175], [-5.76, 1.701, 8.264], [-5.822, -5.724, 8.586], [-9.856, -2.186, 8.607], [-2.103, -1.817, 8.66], [-9.898, -0.052, 9.56], [-7.554, 2.774, 9.813], [-8.49, -4.191, 9.799], [-3.431, 0.37, 9.793], [-6.53, -0.51, 9.983], [-5.413, -3.448, 10.005], [-5.533, 1.48, 10.815], [-6.452, -5.353, 11.093], [-10.373, -3.35, 11.294], [-1.579, -0.538, 11.264], [-7.334, -2.442, 11.293], [-4.618, -1.385, 11.269], [-8.381, 0.452, 11.302], [-3.534, -4.289, 11.319], [-4.516, -6.383, 12.685], [-7.38, 2.487, 12.778], [-8.481, -4.463, 12.764], [-9.392, -1.457, 12.768], [-2.519, -2.39, 12.789], [-3.586, 0.573, 12.731], [-5.513, -3.39, 12.834], [-6.422, -0.365, 12.852], [-6.469, -5.388, 14.256], [-10.403, -3.398, 14.46], [-1.56, -0.422, 14.433], [-5.476, 1.517, 14.581], [-8.452, 0.542, 14.459], [-3.505, -4.431, 14.301], [-7.484, -2.409, 14.315], [-4.467, -1.425, 14.325], [-3.514, 0.54, 16.121], [-4.596, -6.081, 16.134], [-5.491, -3.405, 16.191], [-2.802, -2.499, 16.141], [-7.46, 2.502, 16.093], [-8.172, -4.294, 16.147], [-9.416, -1.437, 16.11], [-6.383, -0.714, 16.155], [-5.482, 1.511, 17.586], [-6.469, -5.371, 18.084], [-7.462, -2.416, 18.09], [-4.507, -1.428, 18.087], [-1.564, -0.45, 17.531], [-10.403, -3.39, 17.532], [-3.512, -4.38, 18.082], [-8.44, 0.523, 17.531], [-3.522, 0.525, 19.5], [-4.413, -6.59, 19.463], [-5.48, -3.402, 19.538], [-2.283, -2.327, 19.47], [-7.458, 2.501, 19.43], [-8.688, -4.456, 19.467], [-9.408, -1.413, 19.517], [-6.566, -0.213, 19.48]]}, "structure_relaxed_in_r2scan": {"lattice_angstrom": [[-7.861, 3.931, 0.0], [-3.93, -7.861, 0.0], [1.539, -1.113, 37.925]], "species": ["Ru", "Ru", "Ru", "Ru", "Ru", "Ru", "Ru", "Ru", "Ta", "Ta", "Ta", "Ta", "Ta", "Ta", "Ta", "Ta", "Ru", "Ru", "Ru", "Ru", "Ru", "Ru", "Ru", "Ru", "P", "P", "P", "P", "Ga", "Ga", "Ga", "Ga", "Ga", "Ga", "As", "As", "As", "As", "As", "Ga", "Ga", "Ga", "Ga", "Ga", "P", "P", "P", "P", "P", "Ga", "Ga", "Ga", "Ga", "Ga", "As", "As", "As", "As", "As", "Ga", "Ga", "Ga", "Ga", "Ga", "P", "P", "P", "P", "P", "Ga", "Ga", "Ga", "Ga", "Ga", "As", "As", "As", "As", "As", "Ga", "Ga", "Ga", "Ga", "Ga", "P", "P", "P", "P", "P", "Ga", "Ga", "Ga", "Ga", "Ga", "As", "As", "As", "As", "As", "Ga", "Ga", "Ga", "Ga", "Ga", "P", "Ga", "Ga", "Ga", "P", "P", "Ru", "Ru", "Ru", "Ru", "Ru", "Ru", "Ru", "Ru", "Ta", "Ta", "Ta", "Ta", "Ta", "Ta", "Ta", "Ta", "Ru", "Ru", "Ru", "Ru", "Ru", "Ru", "Ru", "Ru", "Ta", "Ta", "Ta", "Ta", "Ta", "Ta", "Ta", "Ta", "Ru", "Ru", "Ru", "Ru", "Ru", "Ru", "Ru", "Ru", "Ta", "Ta", "Ta", "Ta", "Ta", "Ta", "Ta", "Ta"], "cartesian_positions_angstrom": [[-4.084, -6.142, -16.981], [-7.068, 2.659, -16.904], [-3.13, 0.745, -16.903], [-5.051, -3.185, -16.708], [-8.021, -4.192, -16.877], [-8.978, -1.215, -16.686], [-2.132, -2.242, -16.702], [-6.106, -0.244, -16.778], [-1.121, -0.2, -15.371], [-10.015, -3.217, -15.359], [-6.022, -5.168, -15.334], [-4.125, -1.199, -15.264], [-5.129, 1.707, -15.258], [-7.016, -2.258, -15.158], [-3.073, -4.199, -15.115], [-8.077, 0.705, -15.102], [-2.204, -1.903, -13.721], [-4.185, -6.25, -13.701], [-9.043, -1.644, -13.636], [-7.052, 2.822, -13.759], [-3.045, 0.824, -13.732], [-5.001, -3.265, -13.644], [-6.099, -0.233, -13.671], [-8.058, -4.316, -13.67], [-1.327, -0.222, -12.483], [-6.057, -5.079, -12.489], [-9.835, 0.148, -12.443], [-9.891, -3.392, -12.383], [-4.232, -1.219, -12.189], [-5.033, 1.482, -12.164], [-7.547, -0.093, -11.515], [-3.969, -3.941, -11.212], [-7.792, -4.002, -10.986], [-11.597, -3.969, -10.748], [-3.943, -1.897, -9.807], [-7.774, -1.905, -9.787], [-4.053, 1.773, -9.758], [-7.798, 1.744, -9.715], [-3.948, -5.806, -9.618], [-1.963, -1.969, -8.361], [-5.863, -1.945, -8.302], [-5.965, -5.917, -8.29], [-9.764, -1.925, -8.288], [-5.897, 1.942, -8.226], [-9.826, -3.916, -6.952], [-1.965, -3.901, -6.95], [-5.911, -3.932, -6.968], [-5.888, -0.014, -6.903], [-1.967, -0.019, -6.964], [-7.861, -3.931, -5.61], [-7.861, 0.0, -5.61], [-3.93, -3.931, -5.61], [-3.93, 0.0, -5.61], [0.0, 0.0, -5.61], [-7.861, -1.965, -4.171], [-7.861, 1.965, -4.171], [-3.93, -1.965, -4.171], [-3.93, 1.965, -4.171], [-3.93, -5.896, -4.171], [-9.826, -1.965, -2.731], [-1.965, -1.965, -2.731], [-5.896, -1.965, -2.731], [-5.896, 1.965, -2.731], [-5.896, -5.896, -2.731], [-9.826, -3.931, -1.39], [-1.965, -3.931, -1.39], [-5.896, -3.931, -1.39], [-5.896, 0.0, -1.39], [-1.965, 0.0, -1.39], [-7.861, -3.931, -0.048], [-7.861, 0.0, -0.048], [-3.93, -3.931, -0.048], [-3.93, 0.0, -0.048], [0.0, 0.0, -0.048], [-7.861, -1.965, 1.39], [-7.861, 1.965, 1.39], [-3.93, -1.965, 1.39], [-3.93, 1.965, 1.39], [-3.93, -5.896, 1.39], [-9.826, -1.965, 2.83], [-1.965, -1.965, 2.83], [-5.896, -1.965, 2.83], [-5.896, 1.965, 2.83], [-5.896, -5.896, 2.83], [-9.826, -3.931, 4.172], [-1.965, -3.931, 4.172], [-5.896, -3.931, 4.172], [-5.896, 0.0, 4.172], [-1.965, 0.0, 4.172], [-7.861, -3.931, 5.513], [-7.861, 0.0, 5.513], [-3.93, -3.931, 5.513], [-3.93, 0.0, 5.513], [0.0, 0.0, 5.513], [-8.002, -2.018, 6.954], [-7.851, 1.972, 7.038], [-3.873, -1.903, 6.933], [-3.802, 1.966, 6.893], [-3.947, -5.916, 7.057], [-5.935, -1.929, 8.198], [-5.694, 1.65, 8.335], [-5.877, -5.74, 8.577], [-9.901, -2.167, 8.653], [-2.047, -1.761, 8.622], [-9.908, 0.012, 9.473], [-7.513, 2.846, 9.772], [-8.471, -4.196, 9.707], [-3.539, 0.4, 9.74], [-6.604, -0.437, 9.971], [-5.41, -3.407, 10.001], [-5.587, 1.484, 10.957], [-6.49, -5.289, 11.054], [-10.367, -3.229, 11.194], [-1.616, -0.48, 11.108], [-7.363, -2.397, 11.226], [-4.663, -1.36, 11.21], [-8.442, 0.494, 11.262], [-3.512, -4.201, 11.281], [-4.509, -6.284, 12.637], [-7.475, 2.588, 12.681], [-8.475, -4.317, 12.711], [-9.424, -1.4, 12.8], [-2.579, -2.331, 12.768], [-3.568, 0.589, 12.678], [-5.524, -3.346, 12.809], [-6.484, -0.396, 12.826], [-6.493, -5.334, 14.174], [-10.433, -3.319, 14.387], [-1.565, -0.358, 14.159], [-5.51, 1.604, 14.156], [-8.457, 0.614, 14.363], [-3.55, -4.33, 14.373], [-7.479, -2.362, 14.394], [-4.519, -1.403, 14.405], [-3.489, 0.708, 16.028], [-4.716, -6.424, 16.035], [-5.583, -3.471, 16.042], [-2.5, -2.125, 16.044], [-7.435, 2.629, 16.012], [-8.464, -4.556, 16.039], [-9.472, -1.43, 16.024], [-6.34, -0.198, 16.063], [-5.497, 1.582, 17.958], [-6.503, -5.318, 17.974], [-7.478, -2.346, 17.447], [-4.532, -1.397, 17.577], [-1.58, -0.372, 17.962], [-10.424, -3.342, 17.743], [-3.538, -4.309, 17.419], [-8.472, 0.577, 17.428], [-3.611, 0.476, 19.399], [-4.382, -6.086, 19.332], [-5.45, -3.232, 19.414], [-2.599, -2.555, 19.37], [-7.552, 2.409, 19.361], [-8.382, -4.097, 19.34], [-9.373, -1.234, 19.381], [-6.638, -0.54, 19.393]]}}, {"contact_face": "(100)", "contact_strains_percent": [5.9, -5.7], "area_angstrom2": 61.8, "formula": "As20Ga37P22Ru30Ta24", "electron_barrier_eV": 1.33, "hole_barrier_eV": 0.47, "interface_energy_J_per_m2": 0.98, "k_mesh": [4, 4, 1], "largest_force_eV_per_angstrom": 0.083, "relaxation_settled": true, "thickest_mixed_layer_angstrom": 0.0, "contact_atoms": 54, "contact_atoms_over_3.6_angstrom_from_the_semiconductors": 30, "structure_from_the_learned_potential": {"lattice_angstrom": [[-7.861, 0.0, 0.0], [-3.93, -7.861, 0.0], [1.247, -3.673, 40.409]], "species": ["Ru", "Ru", "Ru", "Ru", "Ru", "Ru", "Ta", "Ta", "Ta", "Ta", "Ta", "Ta", "Ru", "Ru", "Ru", "Ru", "Ru", "Ru", "P", "P", "P", "P", "P", "Ga", "Ga", "Ga", "Ga", "Ga", "As", "As", "As", "As", "Ga", "Ga", "Ga", "Ga", "P", "P", "P", "P", "Ga", "Ga", "Ga", "Ga", "As", "As", "As", "As", "Ga", "Ga", "Ga", "Ga", "P", "P", "P", "P", "Ga", "Ga", "Ga", "Ga", "As", "As", "As", "As", "Ga", "Ga", "Ga", "Ga", "P", "P", "P", "P", "Ga", "Ga", "Ga", "Ga", "As", "As", "As", "As", "Ga", "Ga", "Ga", "Ga", "P", "P", "P", "P", "Ga", "Ga", "Ga", "Ga", "As", "As", "As", "As", "P", "Ru", "Ru", "Ru", "Ru", "Ru", "Ru", "Ta", "Ta", "Ta", "Ta", "Ta", "Ta", "Ru", "Ru", "Ru", "Ru", "Ru", "Ru", "Ta", "Ta", "Ta", "Ta", "Ta", "Ta", "Ru", "Ru", "Ru", "Ru", "Ru", "Ru", "Ta", "Ta", "Ta", "Ta", "Ta", "Ta"], "cartesian_positions_angstrom": [[-6.894, -1.239, -17.216], [-4.074, -0.047, -17.152], [-2.761, -2.658, -17.221], [-9.31, -5.283, -17.23], [-4.272, -6.485, -17.237], [-5.576, -3.852, -17.196], [-1.584, -0.66, -15.992], [-8.091, -3.266, -16.027], [-6.79, -5.904, -15.994], [-10.082, -7.199, -15.471], [-4.807, -1.912, -15.355], [-3.498, -4.557, -15.515], [-7.468, -1.379, -14.328], [-2.154, -2.519, -14.291], [-3.514, 0.047, -14.118], [-4.863, -6.651, -14.35], [-8.683, -5.162, -14.318], [-6.083, -3.966, -14.297], [-10.762, -5.751, -13.337], [-4.012, -3.551, -13.222], [-8.041, -3.283, -13.1], [-1.52, -0.639, -12.984], [-6.714, -5.84, -13.106], [-5.744, -0.312, -12.856], [-7.74, -0.162, -11.205], [-7.784, -7.88, -11.295], [-3.24, -3.909, -10.981], [-8.619, -3.858, -10.909], [-3.964, -5.951, -9.845], [-7.86, -1.971, -9.616], [-3.877, -1.913, -9.738], [-7.881, -5.925, -9.838], [-5.907, -5.883, -8.369], [-5.853, -1.97, -8.289], [-9.854, -5.977, -8.356], [-1.972, -1.902, -8.222], [-1.972, -3.96, -6.988], [-5.883, -3.945, -6.969], [-5.893, -0.015, -6.94], [-5.903, -7.803, -6.929], [-7.861, -3.931, -5.61], [-3.93, -3.931, -5.61], [-7.861, -7.862, -5.61], [0.0, 0.0, -5.61], [-7.861, -1.965, -4.171], [-3.93, -1.965, -4.171], [-7.861, -5.896, -4.171], [-3.93, -5.896, -4.171], [-1.965, -1.965, -2.731], [-5.896, -1.965, -2.731], [-9.826, -5.896, -2.731], [-5.896, -5.896, -2.731], [-1.965, -3.931, -1.39], [-5.896, -3.931, -1.39], [-5.896, 0.0, -1.39], [-5.896, -7.862, -1.39], [-7.861, -3.931, -0.048], [-3.93, -3.931, -0.048], [-7.861, -7.862, -0.048], [0.0, 0.0, -0.048], [-7.861, -1.965, 1.39], [-3.93, -1.965, 1.39], [-7.861, -5.896, 1.39], [-3.93, -5.896, 1.39], [-1.965, -1.965, 2.83], [-5.896, -1.965, 2.83], [-9.826, -5.896, 2.83], [-5.896, -5.896, 2.83], [-1.965, -3.931, 4.172], [-5.896, -3.931, 4.172], [-5.896, 0.0, 4.172], [-5.896, -7.862, 4.172], [-7.861, -3.931, 5.513], [-3.93, -3.931, 5.513], [-7.861, -7.862, 5.513], [0.0, 0.0, 5.513], [-7.819, -1.944, 6.96], [-3.945, -1.944, 6.96], [-7.939, -5.923, 6.944], [-3.922, -5.912, 6.947], [-5.944, -6.012, 8.288], [-1.957, -1.81, 8.341], [-5.874, -1.88, 8.471], [-9.862, -6.003, 8.48], [-2.064, -3.895, 9.575], [-6.076, -3.974, 9.572], [-5.494, -7.809, 9.701], [-5.667, -0.033, 10.067], [-4.077, -4.05, 10.755], [-8.032, -3.975, 10.938], [-7.371, -7.613, 10.996], [-6.327, -0.204, 12.449], [-7.6, -5.675, 12.634], [-3.683, -5.556, 12.675], [-4.959, -2.814, 12.721], [-8.994, -2.668, 12.864], [-2.232, -0.572, 13.031], [-6.945, -2.11, 14.097], [-9.54, -6.2, 14.113], [-5.687, -4.795, 14.107], [-4.378, -7.398, 14.128], [-4.252, -0.986, 14.168], [-3.032, -3.622, 14.184], [-8.243, -4.218, 15.255], [-6.932, -6.824, 15.298], [-1.69, -1.611, 15.394], [-6.288, -0.21, 15.656], [-3.738, -5.486, 15.71], [-5.048, -2.864, 15.713], [-6.164, -4.949, 17.068], [-8.964, -6.146, 17.085], [-7.472, -2.333, 17.072], [-3.726, -0.905, 17.104], [-4.842, -7.567, 17.087], [-2.421, -3.541, 17.118], [-6.89, -6.867, 18.74], [-3.55, -5.622, 18.479], [-8.198, -4.251, 18.74], [-4.864, -3.007, 18.473], [-1.648, -1.626, 18.763], [-6.195, -0.393, 18.442], [-9.342, -6.291, 20.118], [-5.671, -4.926, 20.108], [-2.783, -3.67, 20.151], [-6.989, -2.308, 20.102], [-4.104, -1.05, 20.118], [-4.363, -7.542, 20.117], [-6.839, -6.931, 21.584], [-3.578, -5.616, 21.686], [-8.144, -4.312, 21.6], [-4.889, -2.999, 21.663], [-1.599, -1.687, 21.609], [-6.203, -0.377, 21.65]]}, "structure_relaxed_in_r2scan": {"lattice_angstrom": [[-7.861, 0.0, 0.0], [-3.93, -7.861, 0.0], [1.379, -3.801, 40.461]], "species": ["Ru", "Ru", "Ru", "Ru", "Ru", "Ru", "Ta", "Ta", "Ta", "Ta", "Ta", "Ta", "Ru", "Ru", "Ru", "Ru", "Ru", "Ru", "P", "P", "P", "P", "P", "Ga", "Ga", "Ga", "Ga", "Ga", "As", "As", "As", "As", "Ga", "Ga", "Ga", "Ga", "P", "P", "P", "P", "Ga", "Ga", "Ga", "Ga", "As", "As", "As", "As", "Ga", "Ga", "Ga", "Ga", "P", "P", "P", "P", "Ga", "Ga", "Ga", "Ga", "As", "As", "As", "As", "Ga", "Ga", "Ga", "Ga", "P", "P", "P", "P", "Ga", "Ga", "Ga", "Ga", "As", "As", "As", "As", "Ga", "Ga", "Ga", "Ga", "P", "P", "P", "P", "Ga", "Ga", "Ga", "Ga", "As", "As", "As", "As", "P", "Ru", "Ru", "Ru", "Ru", "Ru", "Ru", "Ta", "Ta", "Ta", "Ta", "Ta", "Ta", "Ru", "Ru", "Ru", "Ru", "Ru", "Ru", "Ta", "Ta", "Ta", "Ta", "Ta", "Ta", "Ru", "Ru", "Ru", "Ru", "Ru", "Ru", "Ta", "Ta", "Ta", "Ta", "Ta", "Ta"], "cartesian_positions_angstrom": [[-7.061, -1.131, -17.284], [-4.214, 0.087, -17.274], [-2.897, -2.509, -17.312], [-9.427, -5.136, -17.328], [-4.455, -6.372, -17.29], [-5.744, -3.743, -17.274], [-1.678, -0.656, -15.915], [-8.14, -3.226, -15.959], [-6.904, -5.909, -15.937], [-10.204, -7.107, -15.611], [-4.891, -1.811, -15.459], [-3.595, -4.433, -15.622], [-7.534, -1.281, -14.281], [-2.191, -2.465, -14.192], [-3.593, 0.079, -14.077], [-4.952, -6.576, -14.309], [-8.804, -5.099, -14.255], [-6.145, -3.925, -14.308], [-10.914, -5.585, -13.369], [-4.091, -3.49, -13.23], [-8.034, -3.2, -13.058], [-1.569, -0.587, -12.916], [-6.813, -5.76, -13.09], [-5.781, -0.204, -12.882], [-7.738, -0.144, -11.211], [-7.758, -7.87, -11.348], [-3.218, -3.913, -10.961], [-8.619, -3.86, -10.891], [-3.964, -5.955, -9.823], [-7.857, -1.956, -9.609], [-3.9, -1.903, -9.759], [-7.864, -5.927, -9.821], [-5.908, -5.888, -8.346], [-5.848, -1.974, -8.279], [-9.848, -5.978, -8.339], [-1.989, -1.893, -8.231], [-1.972, -3.953, -6.99], [-5.882, -3.945, -6.966], [-5.892, -0.02, -6.934], [-5.906, -7.807, -6.925], [-7.861, -3.931, -5.61], [-3.93, -3.931, -5.61], [-7.861, -7.862, -5.61], [0.0, 0.0, -5.61], [-7.861, -1.965, -4.171], [-3.93, -1.965, -4.171], [-7.861, -5.896, -4.171], [-3.93, -5.896, -4.171], [-1.965, -1.965, -2.731], [-5.896, -1.965, -2.731], [-9.826, -5.896, -2.731], [-5.896, -5.896, -2.731], [-1.965, -3.931, -1.39], [-5.896, -3.931, -1.39], [-5.896, 0.0, -1.39], [-5.896, -7.862, -1.39], [-7.861, -3.931, -0.048], [-3.93, -3.931, -0.048], [-7.861, -7.862, -0.048], [0.0, 0.0, -0.048], [-7.861, -1.965, 1.39], [-3.93, -1.965, 1.39], [-7.861, -5.896, 1.39], [-3.93, -5.896, 1.39], [-1.965, -1.965, 2.83], [-5.896, -1.965, 2.83], [-9.826, -5.896, 2.83], [-5.896, -5.896, 2.83], [-1.965, -3.931, 4.172], [-5.896, -3.931, 4.172], [-5.896, 0.0, 4.172], [-5.896, -7.862, 4.172], [-7.861, -3.931, 5.513], [-3.93, -3.931, 5.513], [-7.861, -7.862, 5.513], [0.0, 0.0, 5.513], [-7.818, -1.943, 6.956], [-3.947, -1.943, 6.956], [-7.925, -5.927, 6.944], [-3.906, -5.91, 6.953], [-5.929, -6.043, 8.296], [-1.954, -1.808, 8.337], [-5.873, -1.878, 8.47], [-9.839, -5.997, 8.489], [-2.025, -3.87, 9.574], [-6.04, -3.99, 9.545], [-5.484, -7.833, 9.739], [-5.683, -0.032, 10.072], [-4.045, -4.072, 10.737], [-7.972, -3.988, 10.931], [-7.402, -7.574, 10.991], [-6.351, -0.218, 12.456], [-7.602, -5.667, 12.626], [-3.679, -5.565, 12.664], [-4.955, -2.844, 12.701], [-9.073, -2.654, 12.882], [-2.214, -0.575, 13.071], [-6.953, -2.145, 14.06], [-9.538, -6.207, 14.136], [-5.682, -4.807, 14.123], [-4.367, -7.406, 14.136], [-4.27, -0.976, 14.124], [-3.053, -3.656, 14.206], [-8.262, -4.221, 15.273], [-6.944, -6.811, 15.3], [-1.718, -1.614, 15.416], [-6.31, -0.261, 15.713], [-3.722, -5.52, 15.764], [-5.041, -2.869, 15.742], [-6.157, -4.92, 17.082], [-9.047, -6.151, 17.084], [-7.458, -2.299, 17.08], [-3.801, -0.905, 17.097], [-4.836, -7.535, 17.11], [-2.502, -3.544, 17.128], [-6.94, -6.862, 18.593], [-3.631, -5.56, 18.609], [-8.247, -4.239, 18.59], [-4.956, -2.95, 18.585], [-1.698, -1.622, 18.623], [-6.269, -0.322, 18.565], [-9.107, -6.202, 20.122], [-6.061, -4.908, 20.11], [-2.559, -3.588, 20.148], [-7.358, -2.289, 20.11], [-3.883, -0.968, 20.122], [-4.733, -7.528, 20.113], [-6.944, -6.828, 21.709], [-3.642, -5.601, 21.559], [-8.243, -4.198, 21.736], [-4.944, -2.979, 21.546], [-1.689, -1.573, 21.738], [-6.254, -0.353, 21.53]]}}, {"contact_face": "(102)", "contact_strains_percent": [3.4, -6.2], "area_angstrom2": 61.8, "formula": "As20Ga36P22Ru26Ta24", "electron_barrier_eV": 1.07, "hole_barrier_eV": 0.74, "interface_energy_J_per_m2": 0.77, "k_mesh": [4, 4, 1], "largest_force_eV_per_angstrom": 0.092, "relaxation_settled": true, "thickest_mixed_layer_angstrom": 1.3, "contact_atoms": 50, "contact_atoms_over_3.6_angstrom_from_the_semiconductors": 27, "structure_from_the_learned_potential": {"lattice_angstrom": [[-7.861, 0.0, 0.0], [-3.93, -7.861, 0.0], [1.126, 0.736, 39.282]], "species": ["Ru", "Ru", "Ru", "Ta", "Ta", "Ta", "Ru", "Ru", "Ru", "Ta", "Ta", "Ta", "P", "Ru", "P", "Ru", "P", "P", "Ru", "P", "Ga", "Ga", "Ga", "Ga", "As", "As", "As", "As", "Ga", "Ga", "Ga", "Ga", "P", "P", "P", "P", "Ga", "Ga", "Ga", "Ga", "As", "As", "As", "As", "Ga", "Ga", "Ga", "Ga", "P", "P", "P", "P", "Ga", "Ga", "Ga", "Ga", "As", "As", "As", "As", "Ga", "Ga", "Ga", "Ga", "P", "P", "P", "P", "Ga", "Ga", "Ga", "Ga", "As", "As", "As", "As", "Ga", "Ga", "Ga", "Ga", "P", "P", "P", "P", "Ga", "Ga", "Ga", "Ga", "As", "As", "Ru", "As", "As", "Ru", "P", "Ta", "Ta", "Ta", "Ru", "Ru", "Ru", "Ta", "Ta", "Ta", "Ru", "Ru", "Ru", "Ta", "Ta", "Ta", "Ru", "Ru", "Ru", "Ta", "Ta", "Ta", "Ru", "Ru", "Ru", "Ta", "Ta", "Ta", "Ru", "Ru", "Ru", "Ta", "Ta", "Ta"], "cartesian_positions_angstrom": [[-8.688, -1.66, -16.836], [-6.06, -6.905, -16.817], [-7.4, -4.304, -16.765], [-3.55, -0.92, -15.851], [-2.211, -3.518, -15.793], [-8.754, -6.154, -15.539], [-6.273, -0.672, -15.328], [-4.975, -3.312, -15.216], [-3.556, -5.859, -15.151], [-6.122, -5.924, -14.413], [-1.041, -0.717, -14.263], [-7.5, -3.335, -14.236], [-3.323, -2.269, -13.754], [-4.361, -0.093, -13.392], [-9.919, -6.341, -13.248], [-9.789, -4.083, -13.249], [-6.534, -1.271, -13.101], [-5.608, -4.06, -12.772], [-4.196, -5.969, -12.458], [-6.06, -7.483, -12.336], [-8.105, -3.952, -11.415], [-3.5, -3.771, -11.268], [-7.792, -0.252, -11.268], [-7.908, -7.843, -10.928], [-3.891, -5.888, -9.812], [-7.882, -2.096, -9.759], [-7.862, -5.778, -9.743], [-3.928, -2.009, -9.672], [-5.86, -5.874, -8.357], [-9.815, -5.883, -8.323], [-5.93, -2.008, -8.288], [-1.955, -1.96, -8.257], [-1.971, -3.939, -6.946], [-5.895, -3.95, -6.948], [-5.898, -0.006, -6.985], [-5.89, -7.834, -6.972], [-7.861, -3.931, -5.61], [-3.93, -3.931, -5.61], [-7.861, -7.862, -5.61], [0.0, 0.0, -5.61], [-7.861, -1.965, -4.171], [-3.93, -1.965, -4.171], [-7.861, -5.896, -4.171], [-3.93, -5.896, -4.171], [-1.965, -1.965, -2.731], [-5.896, -1.965, -2.731], [-9.826, -5.896, -2.731], [-5.896, -5.896, -2.731], [-1.965, -3.931, -1.39], [-5.896, -3.931, -1.39], [-5.896, 0.0, -1.39], [-5.896, -7.862, -1.39], [-7.861, -3.931, -0.048], [-3.93, -3.931, -0.048], [-7.861, -7.862, -0.048], [0.0, 0.0, -0.048], [-7.861, -1.965, 1.39], [-3.93, -1.965, 1.39], [-7.861, -5.896, 1.39], [-3.93, -5.896, 1.39], [-1.965, -1.965, 2.83], [-5.896, -1.965, 2.83], [-9.826, -5.896, 2.83], [-5.896, -5.896, 2.83], [-1.965, -3.931, 4.172], [-5.896, -3.931, 4.172], [-5.896, 0.0, 4.172], [-5.896, -7.862, 4.172], [-7.861, -3.931, 5.513], [-3.93, -3.931, 5.513], [-7.861, -7.862, 5.513], [0.0, 0.0, 5.513], [-7.858, -1.96, 6.952], [-3.949, -1.957, 6.979], [-7.85, -5.908, 6.963], [-3.923, -5.9, 6.923], [-9.846, -5.978, 8.369], [-5.924, -1.923, 8.431], [-1.954, -1.892, 8.382], [-5.853, -5.889, 8.378], [-9.795, -3.952, 9.617], [-6.013, -0.013, 9.835], [-5.888, -3.913, 9.764], [-5.942, -7.798, 9.756], [-7.902, -4.54, 10.881], [-3.852, -3.906, 10.995], [-7.946, -7.626, 11.118], [-4.108, -7.877, 11.32], [-3.176, -1.92, 12.214], [-3.644, -5.66, 12.689], [-7.838, -5.924, 12.906], [-6.514, -1.22, 13.19], [-7.572, -3.588, 13.505], [-1.161, -1.366, 13.522], [-6.002, -7.005, 13.67], [-4.214, -0.718, 14.296], [-3.23, -3.423, 14.38], [-9.711, -6.25, 14.416], [-4.442, -5.766, 15.21], [-5.621, -3.05, 15.255], [-7.014, -0.502, 15.455], [-7.097, -5.413, 15.57], [-8.458, -2.738, 15.795], [-1.862, -0.175, 15.935], [-9.747, -4.733, 16.56], [-3.251, -2.136, 16.814], [-8.46, -7.341, 16.814], [-3.189, -6.777, 17.517], [-4.552, -4.272, 17.367], [-5.859, -1.628, 17.45], [-5.857, -6.392, 17.942], [-7.171, -3.817, 17.863], [-0.603, -1.184, 18.02], [-8.623, -5.758, 19.009], [-2.083, -3.266, 18.988], [-3.376, -0.526, 19.035], [-3.532, -5.485, 19.784], [-4.787, -2.852, 19.656], [-6.098, -0.22, 19.721], [-6.218, -5.127, 20.268], [-7.527, -2.551, 20.272], [-4.879, -7.755, 20.294], [-8.925, -4.475, 21.413], [-2.398, -1.856, 21.345], [-7.624, -7.069, 21.366], [-3.67, -4.008, 21.961], [-4.989, -1.421, 21.924], [-10.194, -6.615, 21.967]]}, "structure_relaxed_in_r2scan": {"lattice_angstrom": [[-7.861, 0.0, 0.0], [-3.93, -7.861, 0.0], [1.154, 0.735, 39.255]], "species": ["Ru", "Ru", "Ru", "Ta", "Ta", "Ta", "Ru", "Ru", "Ru", "Ta", "Ta", "Ta", "P", "Ru", "P", "Ru", "P", "P", "Ru", "P", "Ga", "Ga", "Ga", "Ga", "As", "As", "As", "As", "Ga", "Ga", "Ga", "Ga", "P", "P", "P", "P", "Ga", "Ga", "Ga", "Ga", "As", "As", "As", "As", "Ga", "Ga", "Ga", "Ga", "P", "P", "P", "P", "Ga", "Ga", "Ga", "Ga", "As", "As", "As", "As", "Ga", "Ga", "Ga", "Ga", "P", "P", "P", "P", "Ga", "Ga", "Ga", "Ga", "As", "As", "As", "As", "Ga", "Ga", "Ga", "Ga", "P", "P", "P", "P", "Ga", "Ga", "Ga", "Ga", "As", "As", "Ru", "As", "As", "Ru", "P", "Ta", "Ta", "Ta", "Ru", "Ru", "Ru", "Ta", "Ta", "Ta", "Ru", "Ru", "Ru", "Ta", "Ta", "Ta", "Ru", "Ru", "Ru", "Ta", "Ta", "Ta", "Ru", "Ru", "Ru", "Ta", "Ta", "Ta", "Ru", "Ru", "Ru", "Ta", "Ta", "Ta"], "cartesian_positions_angstrom": [[-8.666, -1.62, -16.79], [-6.048, -6.852, -16.722], [-7.41, -4.275, -16.748], [-3.535, -0.899, -15.863], [-2.207, -3.506, -15.8], [-8.783, -6.142, -15.576], [-6.26, -0.652, -15.314], [-4.977, -3.28, -15.196], [-3.544, -5.833, -15.128], [-6.176, -5.896, -14.32], [-0.973, -0.616, -14.255], [-7.558, -3.284, -14.232], [-3.288, -2.257, -13.787], [-4.358, -0.092, -13.393], [-9.897, -6.331, -13.221], [-9.794, -4.107, -13.266], [-6.53, -1.241, -13.069], [-5.624, -3.946, -12.761], [-4.208, -5.987, -12.501], [-6.062, -7.56, -12.299], [-8.117, -3.943, -11.432], [-3.562, -3.769, -11.301], [-7.803, -0.206, -11.196], [-7.939, -7.836, -10.918], [-3.923, -5.853, -9.803], [-7.867, -2.102, -9.746], [-7.879, -5.763, -9.742], [-3.914, -2.007, -9.666], [-5.886, -5.877, -8.351], [-9.833, -5.871, -8.322], [-5.913, -2.002, -8.279], [-1.945, -1.963, -8.254], [-1.97, -3.934, -6.935], [-5.895, -3.949, -6.942], [-5.898, 0.005, -6.978], [-5.89, -7.837, -6.966], [-7.861, -3.931, -5.61], [-3.93, -3.931, -5.61], [-7.861, -7.862, -5.61], [0.0, 0.0, -5.61], [-7.861, -1.965, -4.171], [-3.93, -1.965, -4.171], [-7.861, -5.896, -4.171], [-3.93, -5.896, -4.171], [-1.965, -1.965, -2.731], [-5.896, -1.965, -2.731], [-9.826, -5.896, -2.731], [-5.896, -5.896, -2.731], [-1.965, -3.931, -1.39], [-5.896, -3.931, -1.39], [-5.896, 0.0, -1.39], [-5.896, -7.862, -1.39], [-7.861, -3.931, -0.048], [-3.93, -3.931, -0.048], [-7.861, -7.862, -0.048], [0.0, 0.0, -0.048], [-7.861, -1.965, 1.39], [-3.93, -1.965, 1.39], [-7.861, -5.896, 1.39], [-3.93, -5.896, 1.39], [-1.965, -1.965, 2.83], [-5.896, -1.965, 2.83], [-9.826, -5.896, 2.83], [-5.896, -5.896, 2.83], [-1.965, -3.931, 4.172], [-5.896, -3.931, 4.172], [-5.896, 0.0, 4.172], [-5.896, -7.862, 4.172], [-7.861, -3.931, 5.513], [-3.93, -3.931, 5.513], [-7.861, -7.862, 5.513], [0.0, 0.0, 5.513], [-7.862, -1.964, 6.956], [-3.945, -1.958, 6.98], [-7.849, -5.904, 6.953], [-3.92, -5.897, 6.92], [-9.842, -5.98, 8.365], [-5.923, -1.93, 8.434], [-1.957, -1.925, 8.404], [-5.852, -5.882, 8.37], [-9.806, -3.979, 9.645], [-6.016, -0.009, 9.822], [-5.886, -3.923, 9.761], [-5.934, -7.798, 9.747], [-7.891, -4.564, 10.884], [-3.866, -3.921, 11.021], [-7.943, -7.591, 11.094], [-4.107, -7.864, 11.311], [-3.192, -1.918, 12.193], [-3.627, -5.677, 12.73], [-7.848, -5.918, 12.933], [-6.55, -1.294, 13.116], [-7.59, -3.598, 13.583], [-1.2, -1.402, 13.557], [-6.051, -7.033, 13.731], [-4.242, -0.756, 14.293], [-3.211, -3.386, 14.435], [-9.726, -6.271, 14.472], [-4.5, -5.831, 15.208], [-5.619, -3.07, 15.221], [-7.035, -0.563, 15.381], [-7.173, -5.483, 15.644], [-8.516, -2.824, 15.863], [-1.916, -0.274, 15.959], [-9.854, -4.814, 16.701], [-3.309, -2.201, 16.844], [-8.526, -7.416, 16.844], [-3.268, -6.902, 17.458], [-4.629, -4.319, 17.354], [-5.908, -1.706, 17.425], [-5.886, -6.431, 17.969], [-7.219, -3.86, 17.937], [-0.612, -1.206, 18.045], [-8.587, -5.8, 19.014], [-2.06, -3.208, 19.004], [-3.354, -0.556, 19.044], [-3.44, -5.451, 19.654], [-4.756, -2.85, 19.614], [-6.062, -0.222, 19.671], [-6.161, -5.106, 20.288], [-7.488, -2.501, 20.326], [-4.853, -7.708, 20.328], [-8.891, -4.461, 21.349], [-2.379, -1.844, 21.33], [-7.598, -7.059, 21.352], [-3.632, -3.995, 21.934], [-4.96, -1.41, 21.9], [-10.16, -6.596, 21.933]]}}], "notes_on_the_results": {"notes": ["in cells 3 and 4 the two interfaces together are rich in the semiconductor's anions, as the search could choose among a face's endings and add atoms; a real contact with fewer to draw on could have another barrier", "the search could add or remove atoms at the chemical potentials given, as if from a reservoir, and the interface energy includes what that gained; had the two crystals been their only source, with pure elements left over or the alloy's proportions shifted, the same cells would give 1.30 J/m², or less if those elements reacted in turn", "the learned potential has this contact's own cell up to 4% from r²SCAN's, so its choice of cells, and the strain energy that the interface energy rests on, are less sure", "along (001) this ordered alloy is a stack of pure planes, and the search tried only three of each face's four endings, so which parent compound's layer meets the contact, and a surplus of up to a plane, may come from that limit or from only a slight preference"]}, "run_times": ["structure search with the learned potential PET-MAD, 7 runs (128 to 193 atoms): 456 to 1,249 s each on 16 vCPUs (AMD EPYC).", "r²SCAN relaxation in our DFT code, 4 runs (128 to 168 atoms): 576 to 1,557 s each on 16 vCPUs (AMD EPYC, Intel Xeon).", "r²SCAN single point in our DFT code (168 atoms): 608 s on 60 vCPUs (Intel Xeon).", "r²SCAN single point in our DFT code (158 atoms): 162 s on 60 vCPUs (AMD EPYC).", "r²SCAN single point in our DFT code, 2 runs (128 to 133 atoms): 192 to 216 s each on 16 vCPUs (AMD EPYC)."]}